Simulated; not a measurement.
{"formula": "HgAu2Cl8", "space_group": "C2/c", "property": "relaxed structure and formation energy", "method": {"name": "r²SCAN+rVV10", "program": "dft", "known_error": "On crystals of molecules or chains in our tests, it missed measured formation enthalpies by 0.07 eV per atom and volumes by 3% on average. Its competing phases and elements may have used any of our builds. Put on one zero, their energies agreed within 0.13 meV per atom in nine of ten, but about one magnetic run in fifty ended in another state."}, "notes": ["The values with spin–orbit coupling rest on a further run, with no atom moved. All the others leave it out.", "The hull is built from a list of measured and predicted phases of these elements, in the same method. Most of those were relaxed by a learned potential and then loosely by DFT, which in a few left the potential's cell as it was.", "In our tests the cohesive energies of 22 transition metals missed by 0.4 eV per atom on average, and a compound carries its elements' errors in proportion.", "A label such as Cl1 counts that element's sites, in the structure's order.", "The formation energy is relative to solid Hg, fcc Au and Cl₂ molecules.", "Our list of phases has no other structure of this formula, so none was compared.", "In our tests on compounds of Rh, Ir, Pd, Pt or Au with oxygen or a halogen, the gap in r²SCAN+rVV10 was typically 30 to 50% narrower than HSE06's, which may itself be too wide."], "structure": {"cell": {"a": 17.017, "b": 7.342, "c": 12.266, "beta": 130.73}, "sites": [["Hg", "4e", 0, 0.2682, 0.25], ["Au", "8f", 0.2486, 0.4117, 0.3619], ["Cl", "8f", 0.0977, 0.3088, 0.1465], ["Cl", "8f", 0.1013, 0.0193, 0.9237], ["Cl", "8f", 0.1566, 0.496, 0.4339], ["Cl", "8f", 0.1589, 0.1856, 0.7016]], "relaxed_in": "r²SCAN+rVV10", "before_relaxation": {"source": "a guess, made by putting other elements into another crystal's structure, and relaxing or resizing it with learned potentials", "space_group": "C2/c", "cell": {"a": 17.712, "b": 7.733, "c": 12.778, "beta": 132.22}, "sites": [["Hg", "4e", 0, 0.2487, 0.25], ["Au", "8f", 0.245, 0.3984, 0.3647], ["Cl", "8f", 0.0981, 0.2822, 0.1588], ["Cl", "8f", 0.1095, 0.0204, 0.931], ["Cl", "8f", 0.1541, 0.4807, 0.4289], ["Cl", "8f", 0.1656, 0.1981, 0.694]]}}, "values": {"formation_energy_eV_per_atom": -0.574, "energy_above_hull_meV_per_atom": 0, "cohesive_energy_eV_per_atom": 2.29, "band_gap_eV": 1.69, "gap_is_direct": false, "least_direct_gap_eV": 1.72, "density_g_per_cm3": 5.02, "volume_Å3_per_atom": 26.4, "magnetic_order": "none", "formation_energy_with_spin_orbit_eV_per_atom": -0.582, "band_gap_with_spin_orbit_eV": 1.67, "least_direct_gap_with_spin_orbit_eV": 1.67, "dimensions_of_bonding": 1, "is_polar": false, "nearest_neighbours_Å": {"Au–Cl": 2.28, "Hg–Cl": 2.67}, "neighbours": {"Hg": "6 Cl (2 at 2.67, 2 at 2.68 and 2 at 2.69 Å) [HgCl₆ octahedron, angles 75 to 103°]", "Au": "4 Cl (1 at 2.28, 2 at 2.30 and 1 at 2.33 Å) [AuCl₄ square]", "Cl1": "1 Au at 2.30 Å and 1 Hg at 2.69 Å (Au–Cl–Hg 94°)", "Cl2": "1 Au at 2.30 Å and 1 Hg at 2.68 Å (Au–Cl–Hg 107°)", "Cl3": "1 Au at 2.33 Å and 1 Hg at 2.67 Å (Au–Cl–Hg 93°)", "Cl4": "1 Au at 2.28 Å"}, "shortest_distances_of_other_pairs_Å": {"Hg–Au": 3.65}, "lowest_mixture_of_other_formulas": [{"formula": "AuCl3", "space_group": "P2_1/c", "share_of_atoms": 0.727, "formation_energy_eV_per_atom": -0.454, "structure_is_from": "the Materials Project"}, {"formula": "HgCl2", "space_group": "Pnma", "share_of_atoms": 0.273, "formation_energy_eV_per_atom": -0.845, "structure_is_from": "the Materials Project"}], "energy_above_that_mixture_meV_per_atom": -14}, "notes_on_the_results": {"notes": ["DFT reaches this structure both by itself and after a learned potential has taken the relaxation's first steps. No distortion of lower symmetry was looked for, except any that an order of spins or orbitals brings, so the crystal may be unstable against one.", "Through its 6 Cl, Hg shares edges with 2 Au, and corners with 2 Au. Through its 4 Cl, Au shares an edge with 1 Hg, and a corner with 1 Hg.", "The strongest bonds, judged by their lengths, form chains, and the shortest contact between those is Au–Cl at 3.32 Å.", "No moments survive from a start with parallel spins.", "The band gap is indirect, from a point near k = (0.83, 0, −0.67) to a point near k = (0.46, 0, −0.06). At their nearest, the two edges' k-points lie 0.27 Å⁻¹ apart. The least direct gap lies at a point near k = (0.5, 0, 0). Here k is in the reciprocal axes of the conventional cell."]}, "run_times": {"relaxation_and_ground_state": ["The learned potential PET-MAD, first guess at the structure, which DFT may not use (22 atoms): 15 s on 4 vCPUs (Intel Xeon).", "r²SCAN+rVV10 single point, 2 runs (22 atoms, 18 k-points, spin-polarised): 9 to 14 s each on 16 vCPUs (Intel Xeon).", "r²SCAN+rVV10 single point (22 atoms, 16 k-points): 12 s on 4 vCPUs (Intel Xeon).", "r²SCAN+rVV10 relaxation, 3 runs (22 atoms): from 10 s (16 k-points, 6 steps) to 17 s (72 k-points, 2 steps) on 16 vCPUs (Intel Xeon), summing to 40 s.", "r²SCAN+rVV10 single point with band energies, 2 runs (22 atoms, 18 k-points): 12 s (bands at 52 k-points) and 15 s (bands at 47 k-points) on 16 vCPUs (Intel Xeon).", "r²SCAN+rVV10+SOC single point with band energies (22 atoms, 16 k-points, bands at 14 k-points): 28 s on 16 vCPUs (Intel Xeon).", "Together these used 33 vCPU-minutes."]}}